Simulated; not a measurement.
{"formula": "C4H8Cl4NOP", "space_group": "P2_1/c", "property": "relaxed structure and formation energy", "method": {"name": "r²SCAN+rVV10", "program": "dft", "known_error": "On molecular and organic crystals with hydrogen in our tests, none with a Hubbard U, it put 14 formation energies 0.1 eV per atom below their measured enthalpies, and made volumes 5% too small, on average. Its competing phases and elements may have used any of our builds. Put on one zero, their energies agreed within 0.13 meV per atom in nine of ten, but about one magnetic run in fifty ended in another state."}, "notes": ["The hull is built from a list of measured and predicted phases of these elements, in the same method. Most of those were relaxed by a learned potential and then loosely by DFT, which in a few left the potential's cell as it was.", "The formation energy leaves out zero-point energy, which matters with so much hydrogen.", "The cohesive energy is relative to free atoms, and not to free molecules.", "An organic compound can lie far above the hull and still keep, since its bonds change only over high barriers.", "The groups are judged by their atoms' distances, and leave out bonds to metals.", "A label such as C1 counts that element's sites, in the structure's order.", "The formation energy is relative to graphite, H₂ molecules, black P (measured enthalpies usually start from red P or else from white P, which lies higher), O₂ molecules, N₂ molecules and Cl₂ molecules.", "Our list of phases has no other structure of this formula, so none was compared.", "In a crystal of molecules, the gap in r²SCAN+rVV10 was typically 35 to 45% narrower than by G₀W₀ in our tests."], "structure": {"cell": {"a": 8.898, "b": 8.265, "c": 12.897, "beta": 102.71}, "sites": [["C", "4e", 0.1167, 0.1655, 0.1353], ["C", "4e", 0.2142, 0.018, 0.1728], ["C", "4e", 0.2205, 0.522, 0.2209], ["C", "4e", 0.3072, 0.1048, 0.6718], ["H", "4e", 0.0173, 0.1314, 0.0733], ["H", "4e", 0.0741, 0.2138, 0.2026], ["H", "4e", 0.1469, 0.5712, 0.7049], ["H", "4e", 0.1458, 0.0325, 0.7678], ["H", "4e", 0.1555, 0.604, 0.1616], ["H", "4e", 0.319, 0.0465, 0.2315], ["H", "4e", 0.375, 0.1823, 0.7333], ["H", "4e", 0.3887, 0.0453, 0.632], ["P", "4e", 0.1927, 0.1848, 0.4683], ["O", "4e", 0.0754, 0.2199, 0.8962], ["N", "4e", 0.2008, 0.2045, 0.5948], ["Cl", "4e", 0.1711, 0.5563, 0.94], ["Cl", "4e", 0.2745, 0.5763, 0.5636], ["Cl", "4e", 0.3582, 0.6423, 0.3116], ["Cl", "4e", 0.4078, 0.2204, 0.4438]], "relaxed_in": "r²SCAN+rVV10", "before_relaxation": {"source": "a measured one from the Crystallography Open Database", "space_group": "P2_1/c", "cell": {"a": 9.072, "b": 8.481, "c": 13.135, "beta": 101.22}, "sites": [["C", "4e", 0.1137, 0.1746, 0.1251], ["C", "4e", 0.203, 0.0285, 0.1622], ["C", "4e", 0.2208, 0.517, 0.2158], ["C", "4e", 0.3048, 0.1068, 0.6664], ["H", "4e", 0.0318, 0.1456, 0.069], ["H", "4e", 0.0699, 0.2155, 0.1814], ["H", "4e", 0.1401, 0.5447, 0.6913], ["H", "4e", 0.1521, 0.0337, 0.7537], ["H", "4e", 0.1626, 0.5831, 0.1624], ["H", "4e", 0.2875, 0.0568, 0.2166], ["H", "4e", 0.3571, 0.1769, 0.7198], ["H", "4e", 0.3792, 0.0556, 0.6338], ["P", "4e", 0.2011, 0.1763, 0.4658], ["O", "4e", 0.0877, 0.2366, 0.8938], ["N", "4e", 0.2021, 0.1993, 0.5883], ["Cl", "4e", 0.1866, 0.5576, 0.9412], ["Cl", "4e", 0.2703, 0.5646, 0.559], ["Cl", "4e", 0.3522, 0.6344, 0.302], ["Cl", "4e", 0.4102, 0.2156, 0.4423]]}}, "values": {"formation_energy_eV_per_atom": -0.474, "energy_above_hull_meV_per_atom": 156, "cohesive_energy_eV_per_atom": 3.95, "band_gap_eV": 4.75, "gap_is_direct": true, "least_direct_gap_eV": 4.75, "density_g_per_cm3": 1.86, "volume_Å3_per_atom": 12.17, "magnetic_order": "none", "covalent_groups_of_non_metals_per_formula_unit": {"C4H8Cl4NOP": 1}, "dimensions_of_bonding": 0, "is_polar": false, "nearest_neighbours_Å": {"C–H": 1.09, "C–N": 1.47, "P–O": 1.47, "C–Cl": 1.79, "P–Cl": 2.03}, "neighbours": {"C1 and C4": "2 H at 1.09 to 1.10 Å (107 to 108° apart), 1 N at 1.47 Å and 1 C at 1.51 to 1.52 Å (N–C–C 111 to 114°)", "C2 and C3": "2 H at 1.09 Å (110 to 111° apart), 1 C at 1.51 to 1.52 Å and 1 Cl at 1.79 to 1.80 Å (C–C–Cl 108 to 110°)", "H1, H2, H3, H4, H5, H6, H7 and H8": "1 C at 1.09 to 1.10 Å", "P": "1 O at 1.47 Å, 1 N at 1.63 Å (O–P–N 117°) and 2 Cl at 2.03 Å", "O": "1 P at 1.47 Å", "N": "2 C at 1.47 Å (118° apart) and 1 P at 1.63 Å", "Cl1 and Cl4": "1 P at 2.03 Å", "Cl2 and Cl3": "1 C at 1.79 to 1.80 Å"}, "lowest_mixture_of_other_formulas": [{"formula": "NH4Cl", "space_group": "P-43m", "share_of_atoms": 0.316, "formation_energy_eV_per_atom": -0.706, "structure_is_from": "the Materials Project"}, {"formula": "C4H12PCl", "space_group": "P6_3mc", "share_of_atoms": 0.21, "formation_energy_eV_per_atom": -0.318, "structure_is_by_analogy": true}, {"formula": "C", "share_of_atoms": 0.164}, {"formula": "POCl3", "space_group": "Pnma", "share_of_atoms": 0.146, "formation_energy_eV_per_atom": -1.275}, {"formula": "(H3O)Cl", "space_group": "R3m", "share_of_atoms": 0.117, "formation_energy_eV_per_atom": -0.969, "structure_is_from": "the Materials Project"}, {"formula": "PCl3", "space_group": "P2_12_12_1", "share_of_atoms": 0.047, "formation_energy_eV_per_atom": -0.875, "structure_is_by_analogy": true}], "energy_above_that_mixture_meV_per_atom": 156}, "measured": ["Measured at 298 K: a = 9.072 Å, b = 8.481 Å, c = 13.135 Å and β = 101.22° (Song and Song, Acta Crystallographica E, 2013; COD 2237141). The relaxed volume is 6.7% smaller. In the measured cell, the relaxed fractional coordinates put every atom but H within 0.19 Å of its measured place, and every H within 0.33 Å. A measured place of H is often rough, above all where it was found with X-rays, which hardly see H and put it too near the atom that it is bonded to.", "Measured: volume 13.04 Å³/atom (298 K, diffraction)."], "notes_on_the_results": {"notes": ["DFT reaches this structure both by itself and after a learned potential has taken the relaxation's first steps. No distortion of lower symmetry was looked for, except any that an order of spins or orbitals brings, so the crystal may be unstable against one.", "Its volume ends 7% smaller than in the measured structure from which it began. The calculation leaves out thermal and zero-point expansion.", "The strongest bonds, judged by their lengths, form separate C₄H₈PONCl₄ groups, and the shortest contact between those is H–O at 2.45 Å. Between atoms other than H it is C–O at 3.21 Å.", "No moments survive from a start with parallel spins.", "The band gap is direct, at Γ."]}, "run_times": {"relaxation_and_ground_state": ["The learned potential PET-MAD, first guess at the structure, which DFT may not use (76 atoms): 29 s on 4 vCPUs (AMD EPYC).", "r²SCAN+rVV10 single point, 2 runs (76 atoms, 12 k-points, spin-polarised): 16 to 20 s each on 16 vCPUs (Intel Xeon).", "r²SCAN+rVV10 relaxation, 3 runs (76 atoms): from 15 s (8 k-points, 9 steps) to 18 s (48 k-points, 2 steps) on 16 vCPUs (AMD EPYC), summing to 51 s.", "r²SCAN+rVV10 single point with band energies, 2 runs (76 atoms, 12 k-points): 7 s (bands at 5 k-points) and 20 s (bands at 43 k-points) on 16 vCPUs (AMD EPYC).", "Together these used 32 vCPU-minutes."]}}